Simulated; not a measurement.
{"formula": "MnTeF2", "space_group": "R-3m", "property": "magnetocrystalline anisotropy and orbital moments", "method": {"name": "r²SCAN with spin–orbit coupling, by second variation with a local stand-in for r²SCAN's exchange–correlation kernel in the spins' response", "program": "dft", "known_error": "On 20 ferromagnetic metals in our tests, given their measured structures and orders, it had the measured easy direction for 15 and the anisotropy constant within a factor of two for 10, but another order can reverse its sign."}, "notes": ["These values belong to the calculated collinear order, which may well not be the real one, and another order would have others.", "The finest k-mesh has 5,400 points, with 57 empty bands and a smearing of 0.1 eV.", "The remaining notes are on the crystal's structure and ground state.", "r²SCAN+U+rVV10 can choose the wrong magnetic order, or give one to a crystal that really has none."], "caution": "The crystal's structure or ground state is in some doubt; see the notes after the results.", "values": {"anisotropy_constant_MJ_per_m3": null}, "structure": {"cell": {"a": 3.231, "c": 27.246}, "sites": [["Mn", "3a", 0, 0, 0], ["Te", "3b", 0, 0, 0.5], ["F", "6c", 0, 0, 0.3698]], "relaxed_in": "r²SCAN+U+rVV10 (U = 1.7 eV on Mn)", "starting_structure": "a calculated one from the Alexandria database"}, "ground_state": {"method": "r²SCAN+U+rVV10", "program": "dft", "energy_above_hull_meV_per_atom": 252, "magnetic_order": "ferromagnetic", "kind_of_order_is_decided_in_this_method": false}, "notes_on_the_results": {"notes": ["None of the figures below is given as a value, since it is an oxide or a halide that comes out as a metal, which is often false and then spoils the anisotropy.", "Spin–orbit coupling is added to the collinear state by second variation. In r²SCAN the spin moments within atomic spheres are Mn 4.24, Te −0.24, F 0.10 μB. This calculation leaves out the U, so its moments and gap differ from the ground state's. The net spin moment gives μ₀M = 0.66 T.", "The easy axis comes out as c. Spins at right angles to it, along a, cost 0.57 meV per magnetic atom more, so K = 1.11 MJ/m³, to within about 0.20 from the k-points and their smearing.", "Orbital moments within atomic spheres, in second variation, with the spins along c and then along a, and positive where parallel to the atom's spin: Te 0.001 and 0.031 μB.", "The remaining notes are on the crystal's structure and ground state.", "The magnetic order is undecided, since the lowest states are too close to rank with confidence.", "The crystal comes out as a metal with its U, which suits insulators: a U favours moments, and an order of charges or orbitals that would open a gap can be missed."]}, "run_times": {"this_property": ["r²SCAN single point with force-theorem magnetic anisotropy (4 atoms, 675 k-points, spin-polarised): 45 s on 4 vCPUs (AMD EPYC).", "r²SCAN single point with force-theorem magnetic anisotropy (4 atoms, 675 k-points, 5,400-point k-mesh for the non-self-consistent bands, spin-polarised): 36 s on 16 vCPUs (AMD EPYC).", "pymatgen, Ewald sums of magnetic dipoles: 1 s on 4 vCPUs (Intel Xeon).", "Together these used 13 vCPU-minutes."]}}